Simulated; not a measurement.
{"formula": "C18H24CuN12O10V2", "space_group": "P-1", "property": "effective masses", "method": {"name": "r²SCAN+rVV10 without spin–orbit coupling or phonons, as the bare bands' conductivity masses, averaged over each edge's carriers at 300 K", "program": "The DFT code and BoltzTraP2 26.3.1"}, "notes": ["A carrier's mass is the harmonic mean over directions.", "The distance to the next band is the least at one k-point, among the states within 0.1 eV of the edge.", "A density-of-states mass is that of one band with both spins which would hold as many carriers.", "The moments are held in their order, which a real crystal may have lost at 300 K. Another order, even of nearly the same energy, can halve or double a heavy mass.", "Values are capped at 50 mₑ. A heavier mass is only rough, and the interpolation's noise can make it far too light.", "Coordinates of k are in the reciprocal axes of the conventional cell.", "The remaining notes are on the crystal's structure and ground state.", "Without a U, the gap in r²SCAN+rVV10 of a compound with moments on an open d shell can be several times too narrow.", "r²SCAN+rVV10 can choose the wrong magnetic order, or give one to a crystal that really has none."], "caution": "Some of these results are doubtful; see the notes after them.", "values": {"electron_mass_mₑ": "over 50", "electron_masses_by_direction_mₑ": {"at 17° from the normal to the bc plane": "over 50", "at 17° from c": "over 50", "at 4° from the normal to the ac plane": "over 50"}, "electron_density_of_states_mass_mₑ": 14, "effective_density_of_conduction_states_at_300_K_per_cm3": 1.3e+21, "conduction_bottom_at": "zone-boundary point k = (0.5, 0, 0)", "distance_to_the_next_conduction_band_of_its_spin_eV": 0.93, "distance_to_the_conduction_bottom_of_the_other_spin_eV": 0.94, "hole_mass_mₑ": 31, "hole_masses_by_direction_mₑ": {"at 17° from the normal to the ab plane": 14, "at 5° from [110]": 48, "at 17° from [1−10]": "over 50"}, "hole_density_of_states_mass_mₑ": 7.0, "effective_density_of_valence_states_at_300_K_per_cm3": 4.7e+20, "valence_top_at": "Γ", "distance_to_the_next_valence_band_of_its_spin_eV": 0.18, "distance_to_the_valence_top_of_the_other_spin_eV": 0.21}, "structure": {"cell": {"a": 8.289, "b": 8.825, "c": 9.871, "alpha": 86.71, "beta": 66.51, "gamma": 88.26}, "sites": [["Cu", "1a", 0, 0, 0], ["V", "2i", 0.1773, 0.2169, 0.6071], ["C", "2i", 0.0305, 0.1728, 0.2396], ["C", "2i", 0.0885, 0.3172, 0.0411], ["C", "2i", 0.0977, 0.4064, 0.1467], ["C", "2i", 0.316, 0.8497, 0.042], ["C", "2i", 0.374, 0.4621, 0.6953], ["C", "2i", 0.3739, 0.9296, 0.8158], ["C", "2i", 0.4568, 0.732, 0.3952], ["C", "2i", 0.4685, 0.5123, 0.2971], ["C", "2i", 0.4903, 0.8197, 0.9623], ["O", "2i", 0.0094, 0.6891, 0.4341], ["O", "2i", 0.0819, 0.1485, 0.7746], ["O", "2i", 0.1116, 0.4148, 0.5829], ["O", "2i", 0.1944, 0.0703, 0.4728], ["O", "2i", 0.353, 0.0846, 0.4989], ["N", "2i", 0.0467, 0.1719, 0.1007], ["N", "2i", 0.0614, 0.3127, 0.2707], ["N", "2i", 0.2456, 0.9188, 0.9492], ["N", "2i", 0.3644, 0.6358, 0.3542], ["N", "2i", 0.3827, 0.324, 0.6342], ["N", "2i", 0.476, 0.1292, 0.1803], ["H", "2i", 0.0056, 0.9218, 0.6802], ["H", "2i", 0.0415, 0.3398, 0.3766], ["H", "2i", 0.1089, 0.3455, 0.9281], ["H", "2i", 0.1247, 0.5253, 0.1448], ["H", "2i", 0.2367, 0.828, 0.158], ["H", "2i", 0.2332, 0.6484, 0.3731], ["H", "2i", 0.2569, 0.5318, 0.7284], ["H", "2i", 0.3629, 0.9754, 0.7161], ["H", "2i", 0.3578, 0.1252, 0.2688], ["H", "2i", 0.4061, 0.8383, 0.4457], ["H", "2i", 0.4091, 0.2305, 0.0057], ["H", "2i", 0.4229, 0.4185, 0.2572]], "relaxed_in": "r²SCAN+rVV10", "starting_structure": "a measured one from the Crystallography Open Database"}, "ground_state": {"method": "r²SCAN+rVV10", "program": "dft", "energy_above_hull_meV_per_atom": 336, "magnetic_order": "ferromagnetic", "kind_of_order_is_decided_in_this_method": false}, "notes_on_the_results": {"notes": ["Electrons, whose edge lies at the zone-boundary point k = (0.5, 0, 0): 480 mₑ at 17° from the normal to the bc plane, 1000 at 17° from c and 11000 at 4° from the normal to the ac plane, with a harmonic mean of 960. Their density-of-states mass, that of one band with both spins which would hold as many carriers as all their valleys do, is 13.7 mₑ. At the edge's own wavevector, the next band of its spin lies 0.93 eV higher. Among the states within 0.1 eV of the edge, that vertical distance is no smaller. The other spin's edge lies about 0.94 eV higher.", "Holes, whose edge lies at Γ: 14.2 mₑ at 17° from the normal to the ab plane, 47.7 at 5° from [110] and 150 at 17° from [1−10], with a harmonic mean of 30.5. Their density-of-states mass, that of one band with both spins which would hold as many carriers as all their valleys do, is 7.03 mₑ. At the edge's own wavevector, the next band of its spin lies 0.24 eV lower. Among the states within 0.1 eV of the edge, that vertical distance falls to about 0.18 eV. The other spin's edge lies about 0.21 eV lower.", "HSE06 puts the conduction bottom at zone-boundary point k = (0.5, 0.5, 0), so the electrons' masses may differ from these.", "HSE06 puts the valence top at zone-boundary point k = (0, 0.5, 0), so the holes' masses may differ from these.", "The gap of these bands, 2.00 eV, is well under HSE06's, 4.26, but HSE06 can overstate the gaps of such compounds, so either may be the nearer.", "The remaining notes are on the crystal's structure and ground state.", "The magnetic order is undecided, since the lowest states are too close to rank with confidence. The spins lie 8.3 Å or more apart and hardly couple, so they would be paramagnetic at all but the lowest temperatures."], "on_the_method": {"known_error": "We have no test on magnets or on crystals of molecules or on bands as narrow as its electrons' and holes', whose masses depend strongly on the functional, and whose real carriers often hop as small polarons."}}, "run_times": {"this_property": ["r²SCAN+rVV10 single point with band energies, 4 runs (67 atoms, 80 k-points, spin-polarised): from 90 s (bands at 94 k-points) to 4.6 min (bands at 320 k-points) on 16 vCPUs, summing to 13 min.", "BoltzTraP2, band interpolation and Boltzmann transport (67 atoms, 10 bands, 96 irreducible k-points): 4 s on 4 vCPUs (Intel Xeon).", "Together these used 3.4 vCPU-hours."]}}